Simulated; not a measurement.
{"series": "Core levels after adsorption of the hydrides of Si, P, S and Cl on bare monoclinic ZrO₂(-111)", "what_changes": "the element", "about": "These values are gathered from the members' own records, and the series may have further members that aren't given here. A pair of members is compared in the methods that have both. The methods disagree on it if two put it in opposite orders, each by more than any stated margin, and it's otherwise too close to tell if one is within that margin. Signs are counted likewise. A percentage is null where the mean size is within the margin. Agreement between methods doesn't show that they're right.", "quantities": [{"quantity": "shift of the named atom's line from the free molecule's, in eV", "methods_and_checks": ["Plane-wave PAW DFT in VASP 6.6.1, as the difference of total energies with and without a core hole, corrected on a surface for the hole's periodic images. Each functional takes the same structure, which r²SCAN+rVV10 in our DFT code relaxed, mostly from a learned potential's proposal. Each element's binding energies are tied to one measured line, so the functionals' agreement on their size shows little, and it's their changes between members that test them. The runs have a frozen core, and on our test molecules r²SCAN's 2p shifts of Al, Si, P and S were on average 6 to 7% larger than all-electron PySCF's, by up to 0.6 eV, and some metals' were off by as large a share or more. A small shift whose initial- and final-state parts nearly cancel can be off by a larger one. A member with unlike atoms of an element gives the sort that its note names. Unless the quantity names an element, that atom can be of another element from one member to the next, as the one that binds comes first. Outside metals each face has its own zero, its vacuum level, so a change of binding energy between faces includes that of their potentials, and spectra wouldn't show it as it stands. Members can differ in their site and coverage, and their own records have the known errors."], "members": [{"member": "SiH4", "note": "2p3/2 of Si in SiH4, bonded to 4 H, and to O of the surface; counted from free SiH4's Si bonded to 4 H; its sort is unchecked against measurements", "r²SCAN": -1.54, "HSE06": -1.46, "PBEsol": -1.61}, {"member": "PH3", "note": "2p3/2 of P in PH3, bonded to 3 H, and to Zr of the surface; counted from free PH3's P bonded to 3 H; its sort is unchecked against measurements", "r²SCAN": -0.53, "HSE06": -0.45, "PBEsol": -0.59}, {"member": "H2S", "note": "2p3/2 of S in H2S, bonded to 2 H, and to Zr of the surface; counted from free H2S's S bonded to 2 H; its sort is unchecked against measurements", "r²SCAN": -1.44, "HSE06": -1.37, "PBEsol": -1.48}], "agreement": {"margin": 0.1, "all methods": {"on_each_member's_sign": {"agree": 3, "disagree": 0}, "on_each_pair's_order": {"agree": 2, "disagree": 0, "too_close_to_tell": 1}}, "HSE06 against r²SCAN": {"on_each_member's_sign": {"agree": 3, "disagree": 0}, "on_each_pair's_order": {"agree": 2, "disagree": 0, "too_close_to_tell": 1}, "mean_difference": 0.0767, "mean_absolute_difference_as_percent_of_the_mean_size": 6.6, "mean_absolute_difference_in_changes_between_members_as_percent_of_their_mean_size": 1.0}, "PBEsol against r²SCAN": {"on_each_member's_sign": {"agree": 3, "disagree": 0}, "on_each_pair's_order": {"agree": 2, "disagree": 0, "too_close_to_tell": 1}, "mean_difference": -0.0567, "mean_absolute_difference_as_percent_of_the_mean_size": 4.8, "mean_absolute_difference_in_changes_between_members_as_percent_of_their_mean_size": 3.0}}}, {"quantity": "shift from the substrate's own line, of a surface atom that the species has changed, in eV", "methods_and_checks": ["Plane-wave PAW DFT in VASP 6.6.1, as the difference of total energies with and without a core hole, corrected on a surface for the hole's periodic images. Each functional takes the same structure, which r²SCAN+rVV10 in our DFT code relaxed, mostly from a learned potential's proposal. Each element's binding energies are tied to one measured line, so the functionals' agreement on their size shows little, and it's their changes between members that test them. The runs have a frozen core, and on our test molecules r²SCAN's 2p shifts of Al, Si, P and S were on average 6 to 7% larger than all-electron PySCF's, by up to 0.6 eV, and some metals' were off by as large a share or more. A small shift whose initial- and final-state parts nearly cancel can be off by a larger one. A member with unlike atoms of an element gives the sort that its note names. Unless the quantity names an element, that atom can be of another element from one member to the next, as the one that binds comes first. Outside metals each face has its own zero, its vacuum level, so a change of binding energy between faces includes that of their potentials, and spectra wouldn't show it as it stands. Members can differ in their site and coverage, and their own records have the known errors."], "members": [{"member": "SiH4", "note": "1s of surface O bonded to 2 Zr, and to Si of the species; its sort is unchecked against measurements", "r²SCAN": -0.05, "HSE06": -0.09, "PBEsol": -0.07}, {"member": "PH3", "note": "3d5/2 of surface Zr bonded to 6 O, and to P of the species; its sort is unchecked against measurements", "r²SCAN": 0.12, "HSE06": 0.13, "PBEsol": 0.1}, {"member": "H2S", "note": "3d5/2 of surface Zr bonded to 6 O, and to S of the species; its sort is unchecked against measurements", "r²SCAN": 0.15, "HSE06": 0.17, "PBEsol": 0.13}], "agreement": {"margin": 0.1, "all methods": {"on_each_member's_sign": {"agree": 1, "disagree": 0, "too_close_to_tell": 2}, "on_each_pair's_order": {"agree": 2, "disagree": 0, "too_close_to_tell": 1}}, "HSE06 against r²SCAN": {"on_each_member's_sign": {"agree": 2, "disagree": 0, "too_close_to_tell": 1}, "on_each_pair's_order": {"agree": 2, "disagree": 0, "too_close_to_tell": 1}, "mean_difference": -0.00333, "mean_absolute_difference_as_percent_of_the_mean_size": 21.9, "mean_absolute_difference_in_changes_between_members_as_percent_of_their_mean_size": 30.0}, "PBEsol against r²SCAN": {"on_each_member's_sign": {"agree": 1, "disagree": 0, "too_close_to_tell": 2}, "on_each_pair's_order": {"agree": 2, "disagree": 0, "too_close_to_tell": 1}, "mean_difference": -0.02, "mean_absolute_difference_as_percent_of_the_mean_size": 18.7, "mean_absolute_difference_in_changes_between_members_as_percent_of_their_mean_size": 0.0}}}]}